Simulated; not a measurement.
{"formula": "CuInSnSe4", "space_group": "Imma", "property": "band gap under pressure", "method": {"name": "r²SCAN+rVV10, from cells of slightly less and more volume with the shape and atoms relaxed, at 0 K", "program": "dft", "known_error": "In our tests of r²SCAN on nine mostly stiff crystals without moments, the gap's dE/d ln V was on average 1.0 eV from the measured one and its dE/dP 7 meV per GPa, though a soft crystal's error per GPa can be many times that."}, "notes": ["The slopes leave out spin–orbit coupling, which can change them.", "The remaining notes are on the crystal's structure and ground state.", "r²SCAN+rVV10 puts Cu's and Ag's filled d levels too high, so such a compound's gap is typically 0.6 to 1.1 eV too narrow, and can close."], "values": {"gap_slope_with_pressure_meV_per_GPa": 31.0, "gap_slope_with_log_volume_eV": -2.12, "least_direct_gap_slope_with_log_volume_eV": -2.64, "hydrostatic_bulk_modulus_GPa": 68.5}, "structure": {"cell": {"a": 7.771, "b": 7.816, "c": 10.991}, "sites": [["Cu", "4e", 0, 0.25, 0.6336], ["In", "4c", 0.25, 0.25, 0.25], ["Sn", "4a", 0, 0, 0], ["Se", "8h", 0, 0.0059, 0.2452], ["Se", "8i", 0.247, 0.25, 0.999]], "relaxed_in": "r²SCAN+rVV10", "starting_structure": "a calculated one from the Alexandria database"}, "ground_state": {"method": "r²SCAN+rVV10", "program": "dft", "energy_above_hull_meV_per_atom": 3, "band_gap_eV": 0.14, "band_gap_with_spin_orbit_eV": 0.14, "magnetic_order": "none"}, "notes_on_the_results": {"notes": ["With 1% less and more volume (steps of 0.01 in ln V), and the shape and atoms relaxed, the pressure changes by +0.70 and −0.67 GPa, which is a bulk modulus of 68.5 GPa. Each 1% of volume changes a by 0.35%, b by 0.31% and c by 0.34%.", "The r²SCAN+rVV10 gap changes by +21 meV when squeezed and by −21 meV when stretched, so dE/d ln V is −2.12 eV and dE/dP is 31.0 meV per GPa.", "The least direct gap changes by +26 meV when squeezed and by −26 meV when stretched, so its dE/d ln V is −2.64 eV and its dE/dP is 38.6 meV per GPa."]}, "run_times": {"this_property": ["r²SCAN+rVV10 relaxation in a fixed cell, 8 runs (14 atoms, 5×5×5 k-mesh): from 13 s (1 step) to 30 s (4 steps) on 16 vCPUs (Intel Xeon), summing to 3.0 min.", "r²SCAN+rVV10 single point with band energies, 3 runs (14 atoms, 4×4×4 k-mesh, bands at 94 k-points): 14 to 26 s each on 16 vCPUs (Intel Xeon), summing to 64 s.", "Together these used 66 vCPU-minutes."]}}